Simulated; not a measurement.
{"formula": "Cd(HSO4)2", "space_group": "P2_1/c", "property": "effective masses", "method": {"name": "r²SCAN+rVV10 without spin–orbit coupling or phonons, as the bare bands' conductivity masses, averaged over each edge's carriers at 300 K", "program": "The DFT code and BoltzTraP2 26.3.1", "known_error": "We have no test on bands as narrow as its holes', whose masses depend strongly on the functional, and whose real carriers often hop as small polarons, while in our tests the electrons' masses of 12 semiconductors were 8% off HSE06's."}, "notes": ["A carrier's mass is the harmonic mean over directions.", "The distance to the next band is the least at one k-point, among the states within 0.1 eV of the edge.", "Values are capped at 50 mₑ. A heavier mass is only rough, and the interpolation's noise can make it far too light.", "Coordinates of k are in the reciprocal axes of the conventional cell.", "The remaining notes are on the crystal's structure and ground state.", "The gap in r²SCAN+rVV10 is typically 20 to 30% too narrow, by our tests."], "structure": {"cell": {"a": 5.3, "b": 12.783, "c": 8.598, "beta": 93.39}, "sites": [["Cd", "4e", 0.2066, 0.046, 0.2543], ["H", "4e", 0.0626, 0.2228, 0.8046], ["H", "4e", 0.4443, 0.7274, 0.4342], ["S", "4e", 0.2668, 0.6484, 0.0531], ["S", "4e", 0.2974, 0.0917, 0.8744], ["O", "4e", 0.0296, 0.6717, 0.1285], ["O", "4e", 0.1732, -0.0105, 0.8675], ["O", "4e", 0.1472, 0.1616, 0.7545], ["O", "4e", 0.2484, 0.5462, 0.9805], ["O", "4e", 0.2817, 0.7341, 0.9259], ["O", "4e", 0.2882, 0.1417, 0.0286], ["O", "4e", 0.4443, 0.5866, 0.6742], ["O", "4e", 0.49, 0.6606, 0.1589]], "relaxed_in": "r²SCAN+rVV10", "starting_structure": "a calculated one from the Materials Project"}, "values": {"electron_mass_mₑ": 0.64, "electron_masses_by_direction_mₑ": {"at 11° from a": 0.54, "at 11° from the normal to the ab plane": 0.67, "along b": 0.74}, "electron_mass_within_layers_mₑ": 0.6, "electron_density_of_states_mass_mₑ": 0.63, "effective_density_of_conduction_states_at_300_K_per_cm3": 1.3e+19, "conduction_bottom_at": "Γ", "distance_to_the_next_conduction_band_eV": 0.39, "hole_mass_mₑ": 12, "hole_masses_by_direction_mₑ": {"along a": 5.0, "normal to the ab plane": 28, "along b": "over 50"}, "hole_mass_within_layers_mₑ": 8.5, "hole_density_of_states_mass_mₑ": 14, "effective_density_of_valence_states_at_300_K_per_cm3": 1.3e+21, "valence_top_at": "zone-boundary point k = (0, 0.5, 0)", "distance_to_the_next_valence_band_eV": 0.0}, "ground_state": {"method": "r²SCAN+rVV10", "program": "dft", "energy_above_hull_meV_per_atom": 0, "magnetic_order": "none"}, "notes_on_the_results": {"notes": ["The valence band comes within 0.02 eV of its top at Γ too.", "Holes, whose edge lies at the zone-boundary point k = (0, 0.5, 0): 5.02 mₑ along a, 27.9 normal to the ab plane and 83 along b, with a harmonic mean of 12.1. Within the layers the mass runs from 5.02 mₑ along a to 27.9 normal to the ab plane, with a harmonic mean of 8.51. Their band comes within 0.02 eV of that edge at Γ, where the gap counts as direct. Their density-of-states mass, with all bands and valleys, is 14.0 mₑ. Two bands meet at the edge, to within 5 meV."]}, "run_times": {"this_property": ["r²SCAN+rVV10 single point with band energies, 7 runs (52 atoms, 24 k-points): from 11 s (bands at 1 k-point) to 95 s (bands at 320 k-points) on 16 vCPUs (AMD EPYC), summing to 6.0 min.", "BoltzTraP2, band interpolation and Boltzmann transport (52 atoms, 14 bands, 401 irreducible k-points): 18 s on 4 vCPUs (Intel Xeon).", "Together these used 97 vCPU-minutes."]}}